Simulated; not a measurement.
{"title": "A matched pair for the selective deposition of HfO₂: HfI₄, with hexyne as the inhibitor, on W(110) and on SiO₂", "precursor": "HfI₄ [hafnium tetraiodide]", "inhibitor": "hexyne [3-hexyne]", "co-reactant": "H₂O [water]", "series": ["Selective deposition: each precursor, after hexyne [3-hexyne], on two surfaces. The first is bare W(110), and the second is amorphous SiO₂ with 4.1 OH per nm²", "Selective deposition: HfI₄ [hafnium tetraiodide], after each inhibitor, on two surfaces. The first is bare W(110), and the second is amorphous SiO₂ with 4.1 OH per nm²"], "method": "Plane-wave PAW DFT, on periodic slabs. Learned potentials quenched any glass and proposed the poses and paths, and r²SCAN+rVV10 refined the lowest, so it gives the structures, bond lengths and charges. The other functionals' energies are single points on those structures, with hybrids only where the slab has a gap. A lower pose or path may exist, and only a few sorts of first reaction were searched. On a layer those were up to three sorts at what is left of the surface, and one attack on the inhibitor.", "known_errors": "Such calculations failed our test of whether they predict a measured selectivity. A kinetic rule, which we fixed beforehand, turned their energies into a call of growth on one surface, on the other, or with no selectivity. It was right for 22 of 50 published cases (44%), where always saying “no selectivity” is right for 25. Of the 25 selective cases it got 6 and had 3 backwards, and it called 9 of the other 25 selective. Where all the functionals agreed it was right for 19 of 38. On 24 further cases it got 11, as does that same guess. This tests the slabs, the energies and that rule together, and says nothing of any one energy's accuracy. The simpler comparisons of rates that are given here weren't tested themselves, and neither they nor the methods' agreement should be read as a forecast of whether or where a film grows. Each surface is one small, ideal patch, which is taken to stay as it is. A rate is that of the most reactive site that was found, however scarce, so a face with few such sites can seem as reactive as one with many. Steps, grain boundaries, dirt, later reactions, the precursor's decomposition in the gas and the growth of nuclei are left out, so a ratio of first steps' rates isn't a film's selectivity. This method's transition states missed our check against measurements: r²SCAN+rVV10 put 18 of 19, mostly of small molecules on silicon and metals, lower against the gas than experiments do, and was off by 0.38 eV on average (76% of their mean size, or 3.7 decades in a rate at 250 °C), and rev-vdW-DF2 by 0.30 eV (59%). A second check judged r²SCAN+rVV10's mean errors by pass marks that we fixed beforehand. Its measurements are mostly of small molecules, and its desorptions mostly of weakly bound ones, near 200 K. The 55 free-energy barriers to desorption from metals were 22% off, mostly too high, which passes, but is no better than guessing one value for all (rev-vdW-DF2 was 30% off, mostly too low, and misses). Without Au and Ag r²SCAN+rVV10's error is 32%, which would miss. The 31 on bare oxides and graphite were 18% off, which passes (rev-vdW-DF2 was 29% off, and misses). The 20 prefactors of desorption were 1.5 decades off, mostly too high, which only just passes, but is no better than guessing one value for all. The 16 free-energy barriers to a first reaction on metals were 26% off, mostly too low, which misses (rev-vdW-DF2 was 26% off, mostly too low, and misses). The 14 free-energy barriers to a layer's decomposition on metals were 51% off, mostly too high, which misses, and is no better than guessing one value for all (rev-vdW-DF2 was 50% off, and misses). The worst was four times too high, in a perfect layer that left its fragments no free site, and 3 more layers gave no value. The 10 chances that a precursor reacts at a collision were 4.2 decades off, too high in 8, which misses, and is no better than guessing one value for all (rev-vdW-DF2 was 4.0 decades off, too high in 8, and misses). About half of those references are our estimates from the dose that saturates a face, whereas the calculation is for its best site. The 12 chances that H₂ or CH₄ reacts at a collision with a metal were 1.6 decades off, too high in 12, which passes (rev-vdW-DF2 was 1.0 decades off, too high in 10, and passes). The 43 full layers' densities were 27% off, which misses. On metals the outcome was right for 42 of 43 molecules that react on heating, and 18 of 27 that leave whole, which misses. Another 5 of its slowest cases hadn't ended. No rate was checked for a precursor of Mo, Ru or Hf, on a native oxide, or for any precursor on a layer. The SiO₂ slab isn't in its lowest form. The values here count from the slab as it was prepared, unless they say otherwise.", "definitions": "Energies are electronic ones, in eV, with no zero-point term. A binding energy, a top and a reaction energy count from the surface and the molecule apart, and are negative where they lie lower. A reaction's top is its highest saddle, or what stands in for one, and its products may lie higher still. Its barrier is that top above the whole molecule's bound state, as it's given. No barrier was searched between that state and the gas or a path's start, so the desorption barrier is taken as the binding's size. A reaction's values are those of the site where its path was followed, and its product may lie lower at another. A table of the fastest reaction's rates takes each method's own fastest at each temperature. But on a layer each reaction's way in from the gas was followed too, and gives the top where it's the harder step. A layer's loss counts from the intact layer, with any co-reactant apart. It's that of one of the better-held molecules, so a weaker one may go sooner, and the last ones later. A method that has no value for it is given r²SCAN+rVV10's in the fates. Those and the uptakes are a freshly dosed layer's, before any co-reactant. A star marks what is bound to the surface, and ·H a molecule or ligand that has taken up a hydrogen.", "rates": {"about": "Rates are by transition-state theory, from each named method's energies on r²SCAN+rVV10's structures, with a value for each temperature. The spread is the range of the methods' logarithms. rev-vdW-DF2 and optB88-vdW are close kin, so their agreement shows little. Gases are ideal, with their translation, rigid rotation, symmetry number and spin. Calculated vibrations are r²SCAN+rVV10's harmonic ones, of the whole molecule and of the surface's light atoms that it engages. A small imaginary one counts as real, and any under 50 cm⁻¹ is raised to that. Vibrations from the clean face are r²SCAN+rVV10's harmonic ones for the same sort of state without the inhibitor, so they leave out any entropy that crowding takes. Estimated vibrations come from a rule of ours, which turns a gas's rigid motions into soft vibrations and is fitted to calculated ones, so their prefactors are only typical ones. On 919 calculated states, most of them outside that fit, it misses the free energy's thermal part by 12% on average (about 13-fold in a rate at 280 °C), and by far more with bulky ligands, so it's shifted to match a like calculated state where there is one. Every site is taken to cover 0.2 nm², to match the calculated one, to ignore its neighbours and to trap each molecule that strikes it while it's empty. Desorption follows from that by detailed balance. “At once” marks a constant over kT/h, about 10¹³ s⁻¹, where this theory fails and no spread is given. A reaction's rate is how fast an unreacted site is converted for good, if that were its only reaction. A product can fall back until its by-product leaves, or until a further step uses it up, which is assumed to take a second. Only the time that a site spends unreacted is counted, so a rate can exceed that step's. A layer's group that leaves as a molecule counts as lost only once it's in the gas. An H atom that splits off an arriving molecule on a metal is assumed not to return. The rate includes the wait for a molecule, so it can't exceed the collisions, and methods that all reach that limit may still differ on the barrier. Tunnelling, other conformers and a weakly bound molecule's free gliding are left out, so the spread isn't the whole error. These are single steps on an ideal face, and not rates of growth.", "celsius": [150, 250, 350], "pressures_Pa": {"precursor": 10, "inhibitor": 100, "co-reactant": 100}}, "surfaces": {"W(110)": {"is": "bare W(110)", "work_function_eV": {"r²SCAN+rVV10": 4.99}}, "SiO₂": {"is": "amorphous SiO₂ with 4.1 OH per nm²", "note": "This is one patch of 1.5 nm² of one glass, whose sites differ from each other and from other patches'. It has strained small rings, and hollows about 5 Å deep.", "its_form_here": "These are the values of another form of the surface, 0.02 eV below the prepared one in r²SCAN+rVV10, to which it relaxed once a molecule was taken off.", "slab's_band_edges_from_the_vacuum_eV": {"r²SCAN+rVV10": {"highest_filled": -7.92, "lowest_empty": -1.74}, "HSE06-D3(BJ)": {"highest_filled": -8.86, "lowest_empty": -1.55}}}}, "precursor_on_the_clean_surfaces": {"W(110)": {"cell": "1.13 nm², 64 atoms before the gas, 3×3 k-points and 510 eV", "whole_molecule": {"shortest_distances_Å": {"its Hf to the face's W": 2.75, "its I to the face's W": 2.88}, "its_most_stretched_bond": "Hf–I, by 20%", "bader_charge_of_the_bound_molecule_e": -0.61, "binding_energy_eV": {"r²SCAN+rVV10": -5.53, "rev-vdW-DF2": -4.93, "optB88-vdW": -4.64, "spread": "0.89 eV (16%)"}, "vibrations": "calculated", "desorption": {"log10_prefactor_per_second_at_250_C": 18.0, "log10_rate_constant_per_second": {"r²SCAN+rVV10": [-46.6, -34.3, -25.9], "rev-vdW-DF2": [-39.4, -28.4, -21.0], "optB88-vdW": [-36.0, -25.7, -18.7], "spread": [10.6, 8.6, 7.2]}}}, "fastest_reaction_by_r²SCAN+rVV10_at_250_C": {"equation": "HfI₄ → HfI₃* + I*", "doubts": ["Some of these results are doubtful; see the notes after them."], "sort": "scission of its Hf–I bond", "lengths_at_its_top_Å": {"Hf–I, parting": 4.06}, "bader_charge_of_the_gas's_atoms_at_its_end_e": -0.66, "barrier_eV": {"r²SCAN+rVV10": 0.34, "rev-vdW-DF2": 0.22, "optB88-vdW": 0.17, "spread": "0.17 eV (50%)"}, "top_eV": {"r²SCAN+rVV10": -5.19, "rev-vdW-DF2": -4.7, "optB88-vdW": -4.47, "spread": "0.72 eV (14%)"}, "reaction_energy_eV": {"r²SCAN+rVV10": -5.5, "rev-vdW-DF2": -4.94, "optB88-vdW": -4.68, "spread": "0.82 eV (15%)"}, "vibrations": "calculated", "log10_prefactor_per_second_at_250_C": 12.3, "notes_on_the_results": {"doubts": ["By r²SCAN+rVV10 at 250 °C its product mostly falls back, so its rate rests on the assumed further step, and would be higher if that is quicker, as when its parts move apart on the metal or one of them desorbs."]}}, "log10_rate_of_the_fastest_reaction_per_site_per_second": {"r²SCAN+rVV10": [-0.4, -0.3, -0.3], "rev-vdW-DF2": [0.2, 0.1, 0.1], "optB88-vdW": [0.4, 0.3, 0.3], "spread": [0.8, 0.6, 0.6]}}, "SiO₂": {"cell": "1.45 nm², 101 atoms before the gas, 1×1 k-points and 540 eV", "whole_molecule": {"shortest_distances_Å": {"its Hf to the face's O": 2.27, "its I to the face's H": 2.64}, "its_most_stretched_bond": "Hf–I, by 6%", "bader_charge_of_the_bound_molecule_e": -0.02, "binding_energy_eV": {"r²SCAN+rVV10": -1.35, "rev-vdW-DF2": -1.09, "optB88-vdW": -1.35, "HSE06-D3(BJ)": -1.64, "ωB97M-V": -1.52, "spread": "0.55 eV (41%)"}, "vibrations": "calculated", "desorption": {"log10_prefactor_per_second_at_250_C": 18.6, "log10_rate_constant_per_second": {"r²SCAN+rVV10": [3.4, 6.3, 8.3], "rev-vdW-DF2": [6.5, 8.8, 10.4], "optB88-vdW": [3.4, 6.3, 8.3], "HSE06-D3(BJ)": [0.0, 3.5, 5.9], "ωB97M-V": [1.4, 4.7, 6.9], "spread": [6.5, 5.3, 4.5]}}}, "fastest_reaction_by_r²SCAN+rVV10_at_250_C": {"equation": "O–H* + HfI₄ → O–HfI₃* + HI", "sort": "exchange of its I with the face's O–H", "lengths_at_its_top_Å": {"O–H, parting": 1.35, "H–I, forming": 1.8, "Hf–O, forming": 2.02}, "barrier_eV": {"r²SCAN+rVV10": 0.54, "rev-vdW-DF2": 0.51, "optB88-vdW": 0.49, "HSE06-D3(BJ)": 0.7, "ωB97M-V": 0.7, "spread": "0.21 eV (39%)"}, "top_eV": {"r²SCAN+rVV10": -0.81, "rev-vdW-DF2": -0.58, "optB88-vdW": -0.86, "HSE06-D3(BJ)": -0.94, "ωB97M-V": -0.83, "spread": "0.36 eV (44%)"}, "reaction_energy_with_the_by_product_in_the_gas_eV": {"r²SCAN+rVV10": -0.58, "rev-vdW-DF2": -0.41, "optB88-vdW": -0.64, "HSE06-D3(BJ)": -0.67, "ωB97M-V": -0.8, "spread": "0.39 eV (67%)"}, "the_same_with_the_product_settled_to_a_lower_form_which_the_rates_do_not_use_eV": {"r²SCAN+rVV10": -0.7, "rev-vdW-DF2": -0.58, "optB88-vdW": -0.75, "HSE06-D3(BJ)": -0.79, "ωB97M-V": -0.87, "spread": "0.29 eV (41%)"}, "desorption_barrier_of_the_by_product_eV": {"r²SCAN+rVV10": 0.32, "rev-vdW-DF2": 0.29, "optB88-vdW": 0.37, "HSE06-D3(BJ)": 0.41, "ωB97M-V": 0.3, "spread": "0.12 eV (38%)"}, "vibrations": "calculated", "log10_prefactor_per_second_at_250_C": 13.8}, "log10_rate_of_the_fastest_reaction_per_site_per_second": {"r²SCAN+rVV10": [4.0, 3.9, 3.9], "rev-vdW-DF2": [4.0, 3.9, 3.7], "optB88-vdW": [4.0, 3.9, 3.9], "HSE06-D3(BJ)": [4.0, 3.9, 3.9], "ωB97M-V": [4.0, 3.9, 3.9], "spread": [0.0, 0.0, 0.2]}}}, "inhibitor_on_the_clean_surfaces": {"W(110)": {"cell": "1.13 nm², 64 atoms before the gas, 3×3 k-points and 510 eV", "whole_molecule": {"shortest_distances_Å": {"its C to the face's W": 2.14}, "its_most_stretched_bond": "C–C, by 18%", "bader_charge_of_the_bound_molecule_e": -1.23, "binding_energy_eV": {"r²SCAN+rVV10": -5.03, "rev-vdW-DF2": -4.49, "optB88-vdW": -4.3, "spread": "0.73 eV (15%)"}, "vibrations": "calculated", "desorption": {"log10_prefactor_per_second_at_250_C": 19.1, "log10_rate_constant_per_second": {"r²SCAN+rVV10": [-40.7, -29.2, -21.5], "rev-vdW-DF2": [-34.2, -24.0, -17.1], "optB88-vdW": [-31.9, -22.2, -15.6], "spread": [8.8, 7.0, 5.9]}}}, "fastest_reaction_by_r²SCAN+rVV10_at_250_C": {"equation": "hexyne → C₆H₉* + H*, by C–H scission", "doubts": ["Some of these results are doubtful; see the notes after them."], "sort": "scission of one of its C–H bonds", "lengths_at_its_top_Å": {"C–H, parting": 1.64}, "bader_charge_of_the_gas's_atoms_at_its_end_e": -1.89, "barrier_eV": {"r²SCAN+rVV10": 0.53, "rev-vdW-DF2": 0.49, "optB88-vdW": 0.55, "spread": "0.06 eV (11%)"}, "top_eV": {"r²SCAN+rVV10": -4.5, "rev-vdW-DF2": -3.99, "optB88-vdW": -3.75, "spread": "0.75 eV (17%)"}, "reaction_energy_eV": {"r²SCAN+rVV10": -5.15, "rev-vdW-DF2": -4.57, "optB88-vdW": -4.35, "spread": "0.80 eV (16%)"}, "vibrations": "calculated", "log10_prefactor_per_second_at_250_C": 13.4, "notes_on_the_results": {"doubts": ["By r²SCAN+rVV10 at 250 °C its H could return within a second, so its rate holds only if that H is carried off.", "Its reaction energy is that of a lower form of the product, to which no way was calculated."]}}, "log10_rate_of_the_fastest_reaction_per_site_per_second": {"r²SCAN+rVV10": [5.5, 5.4, 5.4], "rev-vdW-DF2": [5.5, 5.4, 5.4], "optB88-vdW": [5.5, 5.4, 5.4], "spread": [0.0, 0.0, 0.0]}}}, "inhibitor_layers": {"W(110)": {"form": "a layer of C₆H₉ from hexyne, held by C–W bonds (hexyne → C₆H₉* + ½ H₂)", "molecules_in_the_cell": 5, "molecules_per_nm2": 3.4, "height_Å": 4.8, "bonds_to_the_face": {"C–W": {"for_each_molecule": 7.0, "mean_Å": 2.26}}, "share_of_the_face_hidden_from_above": 0.96, "widest_opening_from_above_Å": 1.0, "widest_opening_with_one_missing_Å": 3.5, "energy_of_adding_the_first_eV": {"r²SCAN+rVV10": -4.07, "rev-vdW-DF2": -3.72, "optB88-vdW": -3.58, "spread": "0.49 eV (12%)"}, "loss_by_H₂O": {"equation": "C₆H₉* + H₂O → hexyne + OH*", "doubts": ["Some of these results are doubtful; see the notes after them."], "top_eV": {"rev-vdW-DF2": -0.11, "optB88-vdW": -0.09}, "note": "In r²SCAN+rVV10 its top is crossed far faster than this, and the rate is set by the escape of what leaves.", "reaction_energy_with_the_by_product_adsorbed_eV": {"rev-vdW-DF2": -1.01, "optB88-vdW": -1.09}, "reaction_energy_with_the_by_product_in_the_gas_eV": {"r²SCAN+rVV10": 2.38, "rev-vdW-DF2": 2.11, "optB88-vdW": 1.95, "spread": "0.43 eV (18%)"}, "vibrations": "calculated", "log10_rate_per_molecule_per_second": {"rev-vdW-DF2": [-16.5, -11.5, -8.2], "optB88-vdW": [-15.2, -10.1, -7.0]}, "notes_on_the_results": {"doubts": ["The layer is crowded, in that its weakest molecule gains 1.1 eV less than a lone one in r²SCAN+rVV10. Any one molecule's loss can relieve that, so a fast loss may only thin the layer."]}}}, "SiO₂": {"form": "a layer of C₆H₁₁ from hexyne, held by C–O bonds, in place of some of the face's H (hexyne + H* → C₆H₁₁*)", "doubts": ["Some of these results are doubtful; see the notes after them."], "molecules_in_the_cell": 5, "molecules_per_nm2": 3.4, "height_Å": 4.4, "bonds_to_the_face": {"C–O": {"for_each_molecule": 1.0, "mean_Å": 1.39}}, "share_of_the_face_hidden_from_above": 0.94, "widest_opening_from_above_Å": 1.2, "widest_opening_with_one_missing_Å": 4.1, "face's_protons_left_in_the_cell": {"O–H": 1}, "energy_of_adding_the_first_eV": {"r²SCAN+rVV10": -1.68, "rev-vdW-DF2": -1.61, "optB88-vdW": -1.79, "HSE06-D3(BJ)": -1.78, "ωB97M-V": -1.64, "spread": "0.18 eV (11%)"}, "notes_on_the_results": {"doubts": ["By r²SCAN+rVV10 this form wouldn't be taken up in 100 s at 100 Pa and then stay for a second, between 100 and 300 °C, so the layer may not form.", "The layer with a hole lies 0.3 eV above the best packing of as many molecules, and one of its face's atoms is 1.6 Å from its place on the clean face. So the hole may be more reactive than a site that was never filled."]}}}, "precursor_on_a_full_layer": {"W(110)": {"cell": "1.48 nm², with 159 atoms in the slab and its layer, 2×2 k-points and a cutoff of 510 eV", "whole_molecule": {"shortest_distances_Å": {"its I to an inhibitor's H": 3.15}, "height_of_its_Hf_above_the_undisturbed_layer's_highest_heavy_atom_Å": 3.2, "bader_charge_of_the_bound_molecule_e": 0.03, "binding_energy_eV": {"r²SCAN+rVV10": -0.6, "rev-vdW-DF2": -0.52, "optB88-vdW": -0.73, "spread": "0.21 eV (35%)"}, "vibrations": "estimated", "desorption": {"log10_rate_constant_per_second": {"r²SCAN+rVV10": [11.9, "at once", "at once"], "rev-vdW-DF2": [12.9, "at once", "at once"], "optB88-vdW": [10.4, 11.8, 12.8], "spread": [2.5, null, null]}}}, "reactions": "No attack on the inhibitor was searched, since none of the usual sorts suits it and this precursor. The products of scission of its Hf–I bond didn't keep their bonds as DFT relaxed them."}, "SiO₂": "It wasn't calculated, since this layer isn't shown to stay at any of these temperatures, by any of the methods."}, "precursor_on_a_layer_with_one_molecule_missing": {"W(110)": {"cell": "1.48 nm², with 144 atoms in the slab and its layer, 2×2 k-points and a cutoff of 510 eV", "not_searched": ["No further reaction was searched, since in the learned potential the precursor reacts freely with the face itself."], "whole_molecule": {"shortest_distances_Å": {"its I to the face's W": 3.07}, "height_of_its_Hf_above_the_undisturbed_layer's_highest_heavy_atom_Å": 1.3, "bader_charge_of_the_bound_molecule_e": -0.1, "binding_energy_eV": {"r²SCAN+rVV10": -0.88, "rev-vdW-DF2": -0.74, "optB88-vdW": -0.96, "spread": "0.22 eV (25%)"}, "vibrations": "estimated", "desorption": {"log10_prefactor_per_second_at_250_C": 18.8, "log10_rate_constant_per_second": {"r²SCAN+rVV10": [9.1, 11.0, 12.2], "rev-vdW-DF2": [10.8, 12.3, "at once"], "optB88-vdW": [8.2, 10.2, 11.6], "spread": [2.6, 2.1, null]}}}, "fastest_reaction_by_r²SCAN+rVV10_at_250_C": {"equation": "HfI₄ → HfI₃* + I*", "doubts": ["Some of these results are doubtful; see the notes after them."], "sort": "scission of its Hf–I bond", "lengths_at_its_top_Å": {"Hf–I, parting": 4.28}, "barrier_eV": "Its top lies below the bound state that is given.", "top_eV": {"r²SCAN+rVV10": -2.41, "rev-vdW-DF2": -1.98, "optB88-vdW": -1.75, "spread": "0.66 eV (27%)"}, "reaction_energy_eV": {"r²SCAN+rVV10": -2.56, "rev-vdW-DF2": -2.15, "optB88-vdW": -1.94, "spread": "0.62 eV (24%)"}, "vibrations": "from the clean face and estimated", "notes_on_the_results": {"doubts": ["Its saddle wasn't followed down to the reactants and the products."]}}, "log10_rate_of_the_fastest_reaction_per_site_per_second": {"r²SCAN+rVV10": [4.0, 3.9, 3.9], "rev-vdW-DF2": [4.0, 3.9, 2.4], "optB88-vdW": [4.0, 3.4, 0.7], "spread": [0.0, 0.5, 3.2]}}, "SiO₂": "It wasn't calculated, since this layer isn't shown to stay at any of these temperatures, by any of the methods."}, "comparison": {"about": "These are calculated steps on ideal slabs, and no forecast of whether or where a film grows, even where the methods agree. A rule that we built on such steps called 22 of 50 published cases of selective deposition rightly (44%), where always saying “no selectivity” gets 25. What follows comes from the same states as the rates above. The precursor's uptake is how often an empty site gains it for at least a second. Where the bound molecule stays that long, every collision is assumed to count, less any that a calculated saddle before that state turns back. Otherwise it's the collisions times the chance of its likeliest reaction that leaves its central atom there. It has a range where a product can fall back or carry that atom off, or where the whole molecule, if it ignored its neighbours, would fill most sites but leaves within a second, as the further step that uses that state up takes a second or no time. Where r²SCAN+rVV10 has a by-product leave within that second, its calculated exit is the further step, and gives no range. By our own criterion the inhibitor stays where a lone molecule takes the layer's form within 100 s at 100 Pa, and then can't return to the gas within a second. A form that loses an H to a metal, or an acidic one to a bare metallic nitride's N or a metal's adsorbed O (whose hop to the metal is assumed), stays instead unless it's over 0.2 eV uphill in free energy, with that H adsorbed or gone as H₂ at 0.1 Pa, and always where we lack the H's energy. The layer is then taken to be complete, unless heat removes one of its molecules, or takes one over the top of a scission on a metal (other than a β hydrogen's), within a second, which may only thin it, and the precursor then has no rate. Nor has it where a form that wouldn't last crosses such a top, or loses one of two fragments other than H, sooner than it returns to the gas. Otherwise, where no form stays the surface is taken to be clean, though a few molecules may still break there, and where only another form does, whose layer wasn't calculated, the precursor has no rate. A layer is full by our own cut-off on what a further molecule gains, and a missing molecule's site is as it was before the inhibitor came. Further bonds, cross-links and reactions of a molecule's leftover ligands are left out, and only a few sorts of loss were searched. A form that has given off a by-product is assumed not to return, though on a hydroxylated oxide it might, by taking a neighbouring OH's proton.", "the_inhibitor's_fate": {"W(110)": {"note": "These leave out its decomposition, which has no calculated rate.", "r²SCAN+rVV10": ["stays unless it decomposes", "stays unless it decomposes", "stays unless it decomposes"], "rev-vdW-DF2": ["stays unless it decomposes", "stays unless it decomposes", "stays unless it decomposes"], "optB88-vdW": ["stays unless it decomposes", "stays unless it decomposes", "stays unless it decomposes"]}, "SiO₂": {"r²SCAN+rVV10": ["reacts too slowly to stay", "reacts too slowly to stay", "reacts too slowly to stay"], "rev-vdW-DF2": ["reacts too slowly to stay", "reacts too slowly to stay", "reacts too slowly to stay"], "optB88-vdW": ["reacts too slowly to stay", "reacts too slowly to stay", "reacts too slowly to stay"], "HSE06-D3(BJ)": ["reacts too slowly to stay", "reacts too slowly to stay", "reacts too slowly to stay"], "ωB97M-V": ["reacts too slowly to stay", "reacts too slowly to stay", "reacts too slowly to stay"]}}, "log10_of_the_precursor's_uptake_on_W(110)_over_that_on_SiO₂": {"without the inhibitor": {"r²SCAN+rVV10": [0.0, 0.0, 0.0], "rev-vdW-DF2": [0.0, 0.0, 0.2], "optB88-vdW": [0.0, 0.0, 0.0], "spread": [0.0, 0.0, 0.2]}}, "at_250_C": {"the inhibitor": "By r²SCAN+rVV10, on W(110) the inhibitor stays unless it decomposes, and on SiO₂ it reacts too slowly to stay. On W(110) no rate is given for the layer's loss by heat.", "without the inhibitor": "By r²SCAN+rVV10, on W(110) the precursor binds by 5.5 eV and stays, and is assumed to be taken up at every collision, which is an upper limit, as any barrier on its way in is left out. On SiO₂ the precursor is taken up by reacting (O–H* + HfI₄ → O–HfI₃* + HI), at about 10^4 s⁻¹. Its calculated uptake is within tenfold on the two by all 3 methods. It's over 1 s⁻¹ on both by all 3 methods."}}, "run_times": {"about": "Measured hours of all the calculations that this pair draws on, most of which other records share. A card is a GPU.", "programs": ["dft", "dft", "PET-MAD-S 1.6.0", "simple-dftd3 1.7"], "r²SCAN+rVV10": {"core_hours": 611.45}, "rev-vdW-DF2": {"core_hours": 87.29}, "optB88-vdW": {"core_hours": 73.11}, "HSE06-D3(BJ)": {"core_hours": 1.02, "card_hours": 0.12}, "ωB97M-V": {"core_hours": 7.37, "card_hours": 0.22}, "searches, and other runs": {"core_hours": 266.08, "card_hours": 0.16}}}